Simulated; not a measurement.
{"formula": "K3Ru2O6", "space_group": "R3", "property": "refractive index and optical absorption", "method": {"name": "r²SCAN by independent particles, moved to HSE06's gap, without excitons, local fields, phonons or spin–orbit coupling", "program": "dft", "known_error": "We have no test on magnets, and in our tests on 54 other crystals with direct gaps over 1.2 eV, it missed the refractive index measured below the gap by 3% on average."}, "notes": ["The onsets share the error of HSE06's gap. In our one test on a magnet of a 4d or 5d metal HSE06's gap was about 2 eV wider than the measured one, and in 44 magnetic insulators of 3d metals it missed by 0.7 eV on average.", "The remaining notes are on the crystal's structure and ground state.", "r²SCAN can choose the wrong magnetic order, or give one to a crystal that really has none."], "caution": "Some of these results are doubtful; see the notes after them.", "structure": {"cell": {"a": 10.832, "c": 10.332}, "sites": [["K", "9b", 0.0246, 0.3963, 0.0034], ["K", "9b", 0.0652, 0.7048, 0.6667], ["Ru", "3a", 0, 0, 0.1696], ["Ru", "3a", 0, 0, 0.4084], ["Ru", "3a", 0, 0, 0.669], ["Ru", "3a", 0, 0, 0.9067], ["O", "9b", 0.0211, 0.1437, 0.0385], ["O", "9b", 0.0303, 0.1459, 0.5388], ["O", "9b", 0.1539, 0.1304, 0.2834], ["O", "9b", 0.158, 0.1215, 0.7925]], "relaxed_in": "r²SCAN", "starting_structure": "a guess, made by putting other elements into another crystal's structure, and relaxing or resizing it with learned potentials"}, "values": {"refractive_index_at_long_wavelengths": 2.39, "electronic_permittivity": 6.06, "refractive_index_at_589_nm": 2.21, "refractive_index_at_589_nm_by_polarisation": {"across c": 2.0, "along c": 2.62}, "birefringence_at_long_wavelengths": 1.273, "birefringence_at_589_nm": 0.629, "abbe_number": null, "onset_of_direct_absorption_at_1_per_μm_eV": 1.73, "onset_above_band_gap_eV": 0.02, "onset_of_direct_absorption_at_10_per_μm_eV": 1.75, "direct_absorption_at_589_nm_per_μm": 37, "efficiency_of_an_ideal_solar_cell_0.5_μm_thick_by_direct_absorption_percent": 22.6}, "ground_state": {"method": "r²SCAN", "program": "dft", "energy_above_hull_meV_per_atom": 0, "magnetic_order": "antiferromagnetic"}, "notes_on_the_results": {"notes": ["Every transition is moved up by 1.06 eV, which makes the least direct gap 1.73 eV, as in HSE06. That is also its band gap, to within 0.02 eV.", "The transition across r²SCAN's least direct gap is forbidden or nearly so: its Kane energy 2|p|²/m is under 0.01 eV. The first transition at that point whose mean Kane energy is 1 eV or more lies 1.40 eV higher. But absorption is strong just above that gap, so the transition across the least direct gap doesn't describe the edge.", "The polarisations' onsets lie close together: their spread, from where one reaches 1 per μm to where all do, is 0.02 eV.", "Up to 9 eV, the mean ε₂, smoothed by 0.1 eV, has peaks of 9.7 at 1.9 eV, 5.9 at 3.1 eV, 3.6 at 4.1 eV and 8.5 at 7.0 eV.", "Light of 589 nm lies above the direct gap, so the index there is the real part of a complex one, which we haven't tested and which can change fast with the wavelength. The mean index doesn't rise from 656 nm to 486, where it is 2.48 and 2.35, so it has no Abbe number.", "The mean indices, the absorption, its onsets and the efficiency are from n and k averaged over the three principal polarisations, whose permittivities are the eigenvalues of the complex tensor. The electronic permittivity is the mean of those eigenvalues in the static limit, and so needn't be the mean index squared. At 589 nm the three polarisations have indices of 1.99, 2.01 and 2.62, and coefficients 4πk/λ of 0.59, 0.79 and 110 per μm. Where the polarisations differ much, a real film or powder can be far from their mean, depending on its grains' size and orientation. Strong transitions at lower photon energies push at least one polarisation's ε₁ near or below zero there. Local fields and those transitions' lifetimes would move and weaken that resonance, so the values at this wavelength are only rough.", "Sunlight (AM1.5G) offers 22.0 mA/cm² above the band gap of 1.72 eV, of which a film 500 nm thick on a mirror, with no reflection at its front, absorbs 17.4. With only the radiative loss of a perfect absorber with that gap, a film's efficiency would be 22.6%. That is as uncertain as the absorption near the edge.", "At photon energies where a polarisation has a negative ε₁ and an ε₂ under 0.05, it reflects light and hardly absorbs it, so its k counts as zero in the absorption, the onsets and the efficiency. That holds for a uniform film, and for these smeared lines, which have no far tails. Lines with tails could absorb much of that light, and so could a film of very fine grains, unless all three ε₁ are negative. Counting that k would raise the efficiency from 22.6 to 24.8%.", "The shift exceeds the gap that it corrects, so the strength of the absorption near the edge is uncertain. Where that absorption is strong, the index is uncertain too, even at long wavelengths. In a magnet one shift for all transitions is crude, and those within an ion's own shell, which colour many such crystals, are missing.", "The order of its spins splits polarisations that the given structure makes alike, so the spread of the onsets is unsure, and the birefringence may owe something to that order.", "The remaining notes are on the crystal's structure and ground state.", "Without a U, the gap in r²SCAN of a compound with moments on an open d shell can be several times too narrow.", "The ground state leaves out spin–orbit coupling, which is strong on Ru, and can change or remove the moments, and with them the order and any gap."]}, "run_times": {"this_property": ["HSE06 single point with band energies (44 atoms, 12 k-points, bands at 6 k-points, spin-polarised): 6.5 min on 32 vCPUs (Intel Xeon).", "r²SCAN single point with independent-particle optics (44 atoms, 64 k-points, 373 bands, k·p interpolation between the k-points, spin-polarised): 14 min on 16 vCPUs (Intel Xeon).", "r²SCAN single point with independent-particle optics (44 atoms, 64 k-points, 1 k-point for the optics, 98 empty bands, spin-polarised): 3.9 min on 16 vCPUs (AMD EPYC).", "Together these used 8.1 vCPU-hours."]}}